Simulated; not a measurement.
{"property": "XPS core-level shifts at a defect", "host": "monoclinic HfO₂", "formula": "HfO2", "space_group": "P2_1/c", "defect": "Ca on a site of Hf next to Sn on a site of Hf", "symbol": "Ca_Hf–Sn_Hf(-2)", "charge": -2, "series": ["Core-level shifts of Ca in monoclinic HfO₂", "Core-level shifts of Sn in monoclinic HfO₂", "Core-level shifts of the host's atoms around a guest on a site of Hf next to Sn on a site of Hf in monoclinic HfO₂"], "method": "Every value is calculated by DFT, and not measured, in the plane-wave PAW program VASP 6.6.1. The cell has 144 sites, on a lattice from r²SCAN in our DFT code, with one mean-value k-point, a cutoff of 410 eV and the PAW files Ca_sv, Hf_sv_GW, O and Sn_d. The start is the lowest state of this charge in an earlier search of many sites, shapes and spins, in r²SCAN and HSE06. Its relaxation is in the meta-GGA r²SCAN, as a closed shell. That state's bonds, charges and core levels are used to choose at most three atoms, within 5.5 Å of the defect. On that structure, r²SCAN, the screened hybrid HSE06 and the GGA PBEsol give each one's binding energy as the difference of two total energies (ΔSCF), without and with a whole core hole. Its electron leaves the cell, the valence electrons relax, and the atoms and the other core electrons are held. The hole has no spin, and there is no spin–orbit coupling. Such an energy holds a constant of the PAW file, so only its shift is given, from a reference in the same supercell. Our own code aligns each cell with the perfect one by its far atoms' core levels, and takes out the potential of a charged defect's images, as Kumagai and Oba's point charges (Phys. Rev. B 89, 195205) in the crystal's calculated static permittivity. Bader charges are from critic2, with the smooth valence density summed in the whole density's basins, so they can differ from all-electron ones. The warm-ups start from neutral atoms' density, which in a charged cell draws a harmless warning from VASP's mixer (BRMIX).", "definitions": "A positive shift is to a higher binding energy. It's that between two peaks of one sample, with one Fermi level, in the limit of few defects. A defect that moves the Fermi level also moves all the peaks together, which isn't counted. A charged defect's own potential is counted, with no screening by free carriers or by a nearby defect of the other sign. The initial-state part is from the Kohn–Sham core level in the ground state, and the screening part is the rest, which is negative where the electrons screen the hole better than at the reference. The final state is the one that an SCF with a closed shell reached, and there are no satellites, widths or intensities. Few atoms lie beside a dilute defect, so a shift doesn't show that its peak could be seen. A small v is a vacancy.", "lab_check": "This method missed its lab check, whose mark was a mean miss of 25%. On 36 shifts of a host's atom with one or two known bonds changed, r²SCAN's mean miss was 0.63 eV, or 56% of the measured shifts' mean size (59% in HSE06 and 52% in PBEsol). Of the 34 that were measured at 0.3 eV or more, it gave 33 the right sign and 1 almost no shift, but it gave the smaller shift of Si–H in silicon the wrong sign. All are lines of O, C, Si, Ge or As, so no metal's line was checked, and none was measured at a lone defect in a bulk crystal. They are of the same bond at a surface, at an interface or in a film, where its strain, screening and charge differ. Our shift was too large in 13 of the 14 where our defect was charged (mostly O–H), and too small in 15 of the 22 where it was neutral. On 6 shifts between two forms of a guest, mostly in heavily doped or implanted samples, r²SCAN's mean miss was 2.55 eV (89%), with every sign right. Most of that miss is from two shifts in SiO₂ between forms of opposite charge, which it made about 2.5 times too large.", "known_error": "In our tests in r²SCAN, a cell about twice as large moved 35 shifts at 16 charged defects by a mean 0.02 eV (1.5% of their mean size) and at most 0.08, and 12 shifts at 6 neutral ones by a mean 0.04 eV (6%) and at most 0.15, at a deep defect in silicon. A cutoff of 600 eV with harder PAW files for the light elements moved 20 shifts by a mean 0.01 eV (0.7%). Like atoms' core levels in the perfect cells differ by up to 0.04 eV, and mostly by under 0.01, so a shift of under 0.1 eV means little. Searching 61 defects again, with three times the random moves, found a lower state at 7 of their 183 stable charges (4%).", "lines": [{"line": "Ca 2p", "atom": "Ca1", "which": "the defect's own Ca", "neighbours_in_r²SCAN": "7 O at 2.21 to 2.43 Å", "Bader_charge_in_r²SCAN_e": 1.57, "against": "the line of Ca_Hf(-2) in the same crystal", "shift_eV": {"r²SCAN": 0.1, "HSE06": 0.11, "PBEsol": 0.1}, "agreement_between_methods": "The three methods don't settle the sign, as at least one is within 0.1 eV of zero. They span 0.01 eV, or 10% of their mean size.", "parts_in_r²SCAN_eV": {"initial_state": 0.1, "screening": 0.0}, "alignment_and_images_included_in_r²SCAN_eV": 0.04, "reference_sites_in_r²SCAN": [{"neighbours": "7 O at 2.20 to 2.40 Å", "Bader_charge_e": 1.56}]}, {"line": "Sn 3d", "atom": "Sn2", "which": "the defect's own Sn", "neighbours_in_r²SCAN": "6 O at 1.97 to 2.15 Å", "Bader_charge_in_r²SCAN_e": 2.54, "against": "the line of Sn_Hf(0) in the same crystal", "shift_eV": {"r²SCAN": -0.51, "HSE06": -0.53, "PBEsol": -0.49}, "agreement_between_methods": "The three methods agree on the sign. They span 0.04 eV, or 8% of their mean size.", "parts_in_r²SCAN_eV": {"initial_state": -0.54, "screening": 0.03}, "alignment_and_images_included_in_r²SCAN_eV": -0.41, "reference_sites_in_r²SCAN": [{"neighbours": "7 O at 2.04 to 2.39 Å", "Bader_charge_e": 2.56}]}, {"line": "O 1s", "atom": "O3", "which": "the O whose bonds the defect changes most, or one of several such, which is on or near a site of its own, 2.0 Å from the nearest part of the defect", "neighbours_in_r²SCAN": "1 Sn at 1.97 Å, 1 Hf at 2.04 Å and 1 Ca at 2.23 Å", "Bader_charge_in_r²SCAN_e": -1.29, "against": "the line of O on the same kind of site in the perfect crystal", "shift_eV": {"r²SCAN": -0.86, "HSE06": -0.88, "PBEsol": -0.85}, "shift_from_the_mean_line_of_all_its_sites_eV": {"r²SCAN": -1.11, "HSE06": -1.14, "PBEsol": -1.09}, "agreement_between_methods": "The three methods agree on the sign. They span 0.03 eV, or 3% of their mean size.", "parts_in_r²SCAN_eV": {"initial_state": -0.85, "screening": -0.01}, "alignment_and_images_included_in_r²SCAN_eV": -0.4, "reference_sites_in_r²SCAN": [{"share": 0.5, "neighbours": "4 Hf at 2.14 to 2.25 Å", "Bader_charge_e": -1.35, "shift_from_the_mean_eV": 0.24}, {"is_this_atom's": true, "share": 0.5, "neighbours": "3 Hf at 2.04 to 2.14 Å", "Bader_charge_e": -1.29, "shift_from_the_mean_eV": -0.24}]}], "structure_in_r²SCAN": {"shape": "One Ca lies on a 7-fold site of Hf, with 7 O at 2.21 to 2.43 Å. One Sn lies on a 7-fold site of Hf, with 6 O at 1.97 to 2.15 Å. Those two atoms are 3.88 Å apart.", "largest_force_eV_per_Å": 0.03, "triplet_above_the_closed_shell_at_this_structure_and_k_point_eV": 4.54, "nearest_and_most_shifted_atoms": {"columns": "atom, x, y and z (Å from the defect's middle), Bader charge (e), and initial-state shift (eV; Ca 2p, Hf 4f, O 1s and Sn 3d) from its own site in the perfect crystal, or for one of the defect's own atoms from its reference", "rows": ["Ca1 -1.416 1.301 0.253 +1.57 +0.10", "Sn2 1.417 -1.301 -0.252 +2.54 -0.54", "O3 0.491 0.210 0.609 -1.29 -0.85", "O4 -0.319 -2.332 -0.489 -1.30 -0.20", "O5 2.111 -2.609 1.227 -1.34 -0.06", "O6 0.679 -0.575 -2.108 -1.30 -0.28", "O7 3.001 -0.136 -1.113 -1.35 -0.24", "O8 2.516 -2.779 -1.370 -1.35 -0.05", "O9 -0.250 3.020 -0.491 -1.28 -1.05", "O10 -2.188 -0.201 -1.262 -1.34 -0.80", "O11 -0.643 2.053 2.291 -1.29 -0.90", "O12 -2.638 -0.275 1.510 -1.34 -0.66", "O13 -3.127 2.557 1.339 -1.35 -0.82", "O14 -2.665 2.492 -1.453 -1.35 -0.78", "O15 2.782 -0.068 1.612 -1.34 -0.99", "Hf16 -1.077 -1.638 -2.368 +2.64 -0.42", "Hf17 1.018 0.922 2.444 +2.63 -0.70"]}, "references": {"Ca_Hf(-2)": "One Ca lies on a 7-fold site of Hf, with 7 O at 2.20 to 2.40 Å.", "Sn_Hf(0)": "One Sn lies on a 7-fold site of Hf, with 7 O at 2.04 to 2.39 Å."}, "primitive_cell_Å": ["5.1136 0.0000 -0.0068", "0.0000 5.1816 0.0000", "-0.8647 0.0000 5.2237"], "supercell_matrix": [[-1, 2, -1], [1, 2, 1], [2, -1, -1]], "nearest_image_Å": 12.4}, "run_times": ["r²SCAN relaxation in VASP, with core levels and a triplet's single point, 3 runs (144 atoms): 676 to 1,025 s each on 16 vCPUs (AMD EPYC, Intel Xeon).", "r²SCAN relaxation of the perfect cell in VASP, with core levels and Bader charges (144 atoms): 341 s on 16 vCPUs (AMD EPYC).", "r²SCAN single point in VASP, and its Bader charges in critic2, 4 runs (144 atoms): 238 to 274 s each on 16 vCPUs (AMD EPYC).", "r²SCAN single points without a core hole and with each, in VASP, from a semilocal warm-up, 4 runs (144 atoms): 508 to 1,411 s each on 16 vCPUs (AMD EPYC, Intel Xeon).", "HSE06 single point without a core hole, in VASP, from a semilocal warm-up, 4 runs (144 atoms): 1,096 to 1,915 s each on 16 vCPUs (AMD EPYC, Intel Xeon).", "HSE06 single point with a core hole, in VASP, from a semilocal warm-up, 7 runs (144 atoms): 1,126 to 3,264 s each on 16 vCPUs (AMD EPYC, Intel Xeon).", "PBEsol single points without a core hole and with each, in VASP, from a semilocal warm-up, 4 runs (144 atoms): 199 to 1,030 s each on 16 vCPUs (AMD EPYC, Intel Xeon).", "PBEsol single point without a core hole, in VASP, from a semilocal warm-up (144 atoms): 222 s on 16 vCPUs (AMD EPYC)."]}